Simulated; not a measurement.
{"formula": "AuVS2", "space_group": "P6_3/mmc", "property": "altermagnetism and spin splitting", "method": {"name": "r²SCAN", "program": "dft", "known_error": "Its classing of a given order agreed with a second analysis for all 137 antiferromagnets in our tests, so it is as sure as the calculated order and structure."}, "notes": ["The values leave out spin–orbit coupling.", "The remaining notes are on the crystal's structure and ground state.", "The ground state leaves out spin–orbit coupling, which may narrow its gap.", "r²SCAN can choose the wrong magnetic order, or give one to a crystal that really has none."], "caution": "The crystal's structure or ground state is in some doubt; see the notes after the results.", "values": {"is_altermagnet": false, "largest_spin_moment_within_a_sphere_μB": 0.79}, "structure": {"cell": {"a": 3.252, "c": 14.995}, "sites": [["Au", "2a", 0, 0, 0], ["V", "2c", "1/3", "2/3", 0.25], ["S", "4e", 0, 0, 0.1552]], "relaxed_in": "r²SCAN", "starting_structure": "a calculated one from the Alexandria database"}, "ground_state": {"method": "r²SCAN", "program": "dft", "energy_above_hull_meV_per_atom": 0, "magnetic_order": "antiferromagnetic"}, "notes_on_the_results": {"notes": ["In the calculated order, spins are opposed in 2/3 of the V–V pairs at 3.25 Å. The real crystal's pattern can be another.", "It isn't an altermagnet, since a translation takes one spin's atoms to the other's, which makes the two spins' bands the same at every k-point. None of the orders that were searched is one.", "The remaining notes are on the crystal's structure and ground state.", "In its magnetic order, a distortion strains the crystal by up to 0.4% and shifts atoms by up to 0.02 Å, which is averaged out in the structure that is given.", "Calculated moments can open a gap as narrow as this crystal's in one that is really a metal, as r²SCAN's do in TaSe₂, though a real gap may also be wider.", "A further run with spin–orbit coupling ended with markedly other moments than the ground state's, which may or may not be the coupling's doing."]}}